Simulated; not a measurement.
{"formula": "Sm3SbO3", "space_group": "C2/m", "property": "Bader charges", "method": {"name": "r²SCAN, with Bader's analysis of the density", "program": "our DFT code", "known_error": "In our tests on ten compounds of lanthanides with 4f in the core, our DFT code's charge on the lanthanide was 0.03 to 0.08 e higher than VASP's, and no other element's differed by more."}, "notes": ["Sites are numbered by element in the order of the structure's list, and are given only where an element's atoms differ by 0.05 e or more.", "A Bader charge is not an oxidation state: in a salt it's usually smaller, and in an alloy it also counts how the atoms share the space.", "Our own script averages the atoms' charges, and gives any maximum of the density on a bond between two like atoms of a non-metal or metalloid to those atoms.", "The values leave out spin–orbit coupling.", "The remaining notes are on the crystal's structure and ground state.", "Sm is calculated as trivalent, with its 4f electrons held in the core, so their moment and levels are left out. Its PAW file is pslibrary's, regenerated with an added f projector that was set by agreement with VASP.", "Sm's empty 4f level may really lie below the conduction band, and narrow the gap.", "The ground state's values with spin–orbit coupling are our DFT code's without it, plus the changes that VASP finds in r²SCAN, since our DFT code can't add it with our PAW files that hold 4f electrons in the core."], "values": {"mean_charges_e": {"Sm": 2.0, "Sb": -1.7, "O": -1.43}, "charges_of_unlike_sites_e": {"O1": -1.44, "O2": -1.4, "O3": -1.46}, "mean_basin_volumes_Å3": {"Sm": 17.5, "Sb": 41.1, "O": 15.4}}, "structure": {"cell": {"a": 13.421, "b": 3.962, "c": 11.985, "beta": 118.65}, "sites": [["Sm", "4i", 0.1196, 0, 0.442], ["Sm", "4i", 0.1287, 0, 0.8987], ["Sm", "4i", 0.3446, 0, 0.7931], ["Sb", "4i", 0.379, 0, 0.3188], ["O", "4i", 0.0638, 0, 0.1991], ["O", "4i", 0.3105, 0, 0.5898], ["O", "4i", 0.3382, 0, 0.9876]], "relaxed_in": "r²SCAN", "starting_structure": "a measured one from the Crystallography Open Database"}, "ground_state": {"method": "r²SCAN", "program": "our DFT code", "energy_above_hull_meV_per_atom": 23, "magnetic_order_without_4f_moments": "none"}, "notes_on_the_results": {"notes": ["The remaining notes are on the crystal's structure and ground state.", "At its size, the gap in r²SCAN is typically 20 to 40% too narrow, by our tests, and can be under half the real one."]}, "run_times": {"this_property": ["Our DFT code, r²SCAN single point with Bader charges (14 atoms, 160 k-points): 14 s on 16 vCPUs (AMD EPYC)."]}}